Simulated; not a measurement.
{"formula": "Y9Al3N2", "space_group": "P-3m1", "property": "electric field gradients and quadrupole couplings", "method": {"name": "r²SCAN", "program": "dft", "known_error": "In our tests on 74 crystals, none a known magnet or with a U, 83 quadrupole couplings lay typically 10% from the measured ones, but small ones can be far off, and in four salts with nearly degenerate d orbitals Fe's Mössbauer splittings were mostly 1.6 to 3 times too large."}, "notes": ["The gradients are for atoms at rest. Vzz is the tensor's principal value of largest size. A coupling is the size of eQVzz/h, for the isotope's tabulated quadrupole moment Q (Stone, IAEA, INDC(NDS)-0833, 2021). A site's number counts its element's sites in the structure's order.", "The gradients are those of the magnetic state, whose order, uneven filling of the orbitals or slight distortion can give a site a gradient or an asymmetry that the structure's symmetry forbids. Where it makes a site's atoms differ, the largest is given. An NQR line leaves out the hyperfine field of that order, which would split it."], "caution": "Some of these results are doubtful; see the notes after them.", "structure": {"cell": {"a": 6.772, "c": 8.309}, "sites": [["Y", "3e", 0.5, 0, 0], ["Y", "6i", 0.1698, 0.8302, 0.3292], ["Al", "1a", 0, 0, 0], ["Al", "2d", "1/3", "2/3", 0.6651], ["N", "2d", "1/3", "2/3", 0.1642]], "relaxed_in": "r²SCAN", "starting_structure": "a guess, made by putting other elements into a known structure and scaling its cell"}, "values": {"sites": {"Y1": {"Vzz_1e21_V_per_m2": -16.1, "asymmetry": 0.05}, "Y2": {"Vzz_1e21_V_per_m2": -9.51, "asymmetry": 0.04}, "Al1": {"Vzz_1e21_V_per_m2": 0.18, "asymmetry": 0.0, "Vzz_axis": "along c", "isotope": "27Al", "quadrupole_coupling_size_MHz": 0.628, "highest_NQR_line_MHz": 0.188}, "Al2": {"Vzz_1e21_V_per_m2": -0.01}, "N": {"Vzz_1e21_V_per_m2": 0.02}}}, "ground_state": {"method": "r²SCAN", "program": "dft", "energy_above_hull_meV_per_atom": 52, "magnetic_order": "ferromagnetic", "kind_of_order_is_decided_in_this_method": false}, "notes_on_the_results": {"notes": ["By Löwdin's projections, Al1's p orbital along the axis of Vzz holds 0.89 electrons, and the two across it 0.89 each on average; Al2's p orbital along the axis of Vzz holds 0.88 electrons, and the two across it 0.89 each on average. These counts move charge from anions to cations, so they compare only between sites with like neighbours, and to about 0.03 electron. In our tests an imbalance of under 0.2 electron followed the gradient poorly.", "At Y1, Y2 and N, a coarser mesh of k-points may change the gradient by up to a quarter, or by 0.04 × 10²¹ V/m² where it is small.", "At Al2 the asymmetry comes out as 0.00, with Vzz along c, and 27Al's coupling and highest NQR line as 0.034 and 0.01 MHz. Only Vzz is given as a value, and it shows only that the gradient is near zero, since in a metal so small a one may be mostly the k-mesh's noise.", "At N the asymmetry comes out as 0.00, and 14N's coupling and highest NQR line as 0.0092 and 0.0069 MHz. Only Vzz is given as a value, and it shows only that the gradient is near zero, since in a metal so small a one may be mostly the k-mesh's noise.", "The remaining notes are on the crystal's structure and ground state.", "The magnetic order is undecided, since the lowest states are too close to rank with confidence. DFT often gives a metal weak moments that the real one lacks, so this one's may not be real."]}, "run_times": {"this_property": ["r²SCAN single point with electric field gradients, 2 runs (14 atoms, spin-polarised): 24 s (288 k-points) and 41 s (800 k-points) on 16 vCPUs (AMD EPYC).", "r²SCAN single point (14 atoms, 288 k-points, spin-polarised): 32 s on 16 vCPUs (AMD EPYC).", "Together these used 26 vCPU-minutes."]}}